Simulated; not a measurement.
{"formula": "Co3Pt5", "space_group": "Cmmm", "property": "shifts of the vibrations at Γ with pressure", "method": {"name": "harmonic modes at Γ, from force constants by displacements in r²SCAN, in cells with 2% less and more volume, with the shape and atoms relaxed, in the same magnetic order", "program": "The DFT code, with our own scripts for the modes and their slopes", "known_error": "In our only test on a metal, Sb, the slope was nearly twice the measured one, while in 14 insulators without moments, half of 62 measured slopes, all under 10 cm⁻¹ per GPa, were met within 0.4."}, "notes": ["A Grüneisen parameter is −d ln ν/d ln V, and a slope is that times the frequency over the bulk modulus, both at zero pressure and 0 K.", "In our tests, two codes' Grüneisen parameters differed by up to 0.15 for lines above 170 cm⁻¹, and mostly by up to 0.4 for those from 90 to 150, and none under 90 was compared. For a line near 90 cm⁻¹ that pressure softens fast, they were −5.9 and −4.4.", "In our tests on 20 non-magnetic metals in r²SCAN, 1.5 times the k-points along each axis changed the highest line's Grüneisen parameter by 3% or less in 18, and by 10 and 14% in the other two.", "The k-points can move a metal's low modes far: in our tests a denser mesh raised one by half in one metal, and made a large imaginary one real in another.", "The values leave out spin–orbit coupling.", "The remaining notes are on the crystal's structure and ground state.", "r²SCAN puts the magnetic metals Cr, Fe and Co too low in energy beside many of their compounds, so one that has been made can seem unstable, most of all where that element is among its competing phases.", "r²SCAN can give a metal moments that are too large, or that the real one lacks, and can choose the wrong order."], "caution": "Some of these results are doubtful; see the notes after them.", "values": {"highest_mode_slope_cm-1_per_GPa": 2.2, "highest_mode_gruneisen_parameter": 2.2, "least_gruneisen_parameter_of_modes_from_50_cm-1": 1.1, "modes": [{"frequency_cm-1": 72, "symmetry": "B2u", "allowed_in": "infrared", "gruneisen_parameter": 1.3, "slope_cm-1_per_GPa": 0.4, "kinetic_energy_and_motion": "Pt 90%"}, {"frequency_cm-1": 99, "symmetry": "Ag", "allowed_in": "Raman", "gruneisen_parameter": 1.1, "slope_cm-1_per_GPa": 0.5, "kinetic_energy_and_motion": "Pt 84%, Co 16%"}, {"frequency_cm-1": 101, "symmetry": "B3u", "allowed_in": "infrared", "gruneisen_parameter": 2.5, "slope_cm-1_per_GPa": 1.1, "kinetic_energy_and_motion": "Pt 100%"}, {"frequency_cm-1": 110, "symmetry": "B1u", "allowed_in": "infrared", "gruneisen_parameter": 2.4, "slope_cm-1_per_GPa": 1.2, "kinetic_energy_and_motion": "Pt 100%"}, {"frequency_cm-1": 125, "symmetry": "B3u", "allowed_in": "infrared", "gruneisen_parameter": 2.0, "slope_cm-1_per_GPa": 1.1, "kinetic_energy_and_motion": "Pt 94%"}, {"frequency_cm-1": 126, "symmetry": "B1g", "allowed_in": "Raman", "gruneisen_parameter": 2.1, "slope_cm-1_per_GPa": 1.2, "kinetic_energy_and_motion": "Pt 87%"}, {"frequency_cm-1": 128, "symmetry": "Au", "allowed_in": "neither Raman nor infrared", "gruneisen_parameter": 2.5, "slope_cm-1_per_GPa": 1.4, "kinetic_energy_and_motion": "Pt 100%"}, {"frequency_cm-1": 130, "symmetry": "B2u", "allowed_in": "infrared", "gruneisen_parameter": 1.7, "slope_cm-1_per_GPa": 1.0, "kinetic_energy_and_motion": "Pt 54%, Co 46%"}, {"frequency_cm-1": 137, "symmetry": "B2g", "allowed_in": "Raman", "gruneisen_parameter": 2.7, "slope_cm-1_per_GPa": 1.7, "kinetic_energy_and_motion": "Pt 100%"}, {"frequency_cm-1": 142, "symmetry": "B1u", "allowed_in": "infrared", "gruneisen_parameter": 2.8, "slope_cm-1_per_GPa": 1.8, "kinetic_energy_and_motion": "Co 59%, Pt 41%"}, {"frequency_cm-1": 154, "symmetry": "B2u", "allowed_in": "infrared", "gruneisen_parameter": 2.6, "slope_cm-1_per_GPa": 1.8, "kinetic_energy_and_motion": "Co 72%, Pt 28%"}, {"frequency_cm-1": 164, "symmetry": "B2u", "allowed_in": "infrared", "gruneisen_parameter": 2.2, "slope_cm-1_per_GPa": 1.6, "kinetic_energy_and_motion": "Pt 69%, Co 31%"}, {"frequency_cm-1": 166, "symmetry": "B1u", "allowed_in": "infrared", "gruneisen_parameter": 2.7, "slope_cm-1_per_GPa": 2.0, "kinetic_energy_and_motion": "Co 83%, Pt 17%"}, {"frequency_cm-1": 176, "symmetry": "B3g", "allowed_in": "Raman", "gruneisen_parameter": 2.17, "slope_cm-1_per_GPa": 1.7, "kinetic_energy_and_motion": "Co 100%"}, {"frequency_cm-1": 176, "symmetry": "B3u", "allowed_in": "infrared", "gruneisen_parameter": 2.73, "slope_cm-1_per_GPa": 2.2, "kinetic_energy_and_motion": "Co 69%, Pt 31%"}, {"frequency_cm-1": 184, "symmetry": "Ag", "allowed_in": "Raman", "gruneisen_parameter": 3.02, "slope_cm-1_per_GPa": 2.5, "kinetic_energy_and_motion": "Co 84%, Pt 16%"}, {"frequency_cm-1": 200, "symmetry": "B2u", "allowed_in": "infrared", "gruneisen_parameter": 2.33, "slope_cm-1_per_GPa": 2.1, "kinetic_energy_and_motion": "Pt 75%, Co 25%"}, {"frequency_cm-1": 201, "symmetry": "B3u", "allowed_in": "infrared", "gruneisen_parameter": 2.64, "slope_cm-1_per_GPa": 2.4, "kinetic_energy_and_motion": "Pt 74%, Co 26%"}, {"frequency_cm-1": 207, "symmetry": "B1u", "allowed_in": "infrared", "gruneisen_parameter": 2.43, "slope_cm-1_per_GPa": 2.3, "kinetic_energy_and_motion": "Pt 58%, Co 42%"}, {"frequency_cm-1": 211, "symmetry": "B1g", "allowed_in": "Raman", "gruneisen_parameter": 2.57, "slope_cm-1_per_GPa": 2.4, "kinetic_energy_and_motion": "Co 87%"}, {"frequency_cm-1": 224, "symmetry": "B3u", "allowed_in": "infrared", "gruneisen_parameter": 2.2, "slope_cm-1_per_GPa": 2.2, "kinetic_energy_and_motion": "Co 84%, Pt 16%"}], "bulk_modulus_GPa": 223, "percent_change_of_axes_for_1_percent_of_volume": {"a": 0.33, "b": 0.37, "c": 0.31}}, "structure": {"cell": {"a": 7.619, "b": 7.713, "c": 3.814}, "sites": [["Co", "2a", 0, 0, 0], ["Co", "4j", 0, 0.25, 0.5], ["Pt", "2b", 0.5, 0, 0], ["Pt", "4e", 0.25, 0.25, 0], ["Pt", "4h", 0.2369, 0, 0.5]], "relaxed_in": "r²SCAN", "starting_structure": "a calculated one, made by putting other elements into a structure from the Materials Project or the Crystallography Open Database and relaxing it with the learned potential PET-OMat"}, "ground_state": {"method": "r²SCAN", "program": "dft", "energy_above_hull_meV_per_atom": 16, "magnetic_order": "ferromagnetic"}, "notes_on_the_results": {"notes": ["If it's really a metal, free electrons largely hide the infrared lines.", "A separate calculation of its harmonic spectrum, by frozen waves, found no imaginary mode at its own wavevectors.", "The remaining notes are on the crystal's structure and ground state.", "Another structure of this formula, one from Alexandria in space group P4/mmm, lies 16 meV per atom below the crystal.", "Spin–orbit coupling takes the ground state's density of states at the Fermi level from 0.62 to 0.81 per eV per atom. So large a change may come from a sharp peak, and is then unreliable."]}, "run_times": {"this_property": ["r²SCAN relaxation in a fixed cell, 6 runs (8 atoms, 800 k-points, spin-polarised): from 23 s (1 step) to 48 s (3 steps) on 16 vCPUs (AMD EPYC), summing to 3.7 min.", "r²SCAN finite-difference Γ-point phonons with their ground state, 3 runs (8 atoms, 800 k-points, spin-polarised): 8.1 to 9.0 min each on 16 vCPUs (AMD EPYC), summing to 26 min.", "Together these used 7.8 vCPU-hours."]}}